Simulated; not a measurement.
{"formula": "YZnAl", "space_group": "P6_3/mmc", "property": "shifts of the vibrations at Γ with pressure", "method": {"name": "harmonic modes at Γ, from force constants by perturbation theory in r²SCAN, in cells with 2% less and more volume, with the shape and atoms relaxed", "program": "The DFT code, with our own scripts for the modes and their slopes", "known_error": "In our only test on a metal, Sb, the slope was nearly twice the measured one, while in 14 insulators without moments, half of 62 measured slopes, all under 10 cm⁻¹ per GPa, were met within 0.4."}, "notes": ["A Grüneisen parameter is −d ln ν/d ln V, and a slope is that times the frequency over the bulk modulus, both at zero pressure and 0 K.", "A line whose frequency is imaginary or zero is given no shift.", "In our tests, two codes' Grüneisen parameters differed by up to 0.15 for lines above 170 cm⁻¹, and mostly by up to 0.4 for those from 90 to 150, and none under 90 was compared. For a line near 90 cm⁻¹ that pressure softens fast, they were −5.9 and −4.4.", "A negative frequency is an imaginary one.", "The k-points can move a metal's low modes far: in our tests a denser mesh raised one by half in one metal, and made a large imaginary one real in another.", "The remaining notes are on the crystal's structure and ground state.", "A real form can lie above another if it is made at high pressure or temperature. DFT can also misrank two forms, as r²SCAN puts rutile above anatase, and hcp Co above bcc."], "caution": "Some of these results are doubtful; see the notes after them.", "structure": {"cell": {"a": 4.432, "c": 7.298}, "sites": [["Y", "2a", 0, 0, 0], ["Zn", "2c", "1/3", "2/3", 0.25], ["Al", "2d", "1/3", "2/3", 0.75]], "relaxed_in": "r²SCAN", "starting_structure": "a calculated one from the Materials Project"}, "values": {"highest_mode_slope_cm-1_per_GPa": null, "highest_mode_gruneisen_parameter": null, "least_gruneisen_parameter_of_modes_from_50_cm-1": null, "modes": [{"frequency_cm-1": -129, "symmetry": "A2u", "allowed_in": "infrared", "gruneisen_parameter": null, "slope_cm-1_per_GPa": null, "kinetic_energy_and_motion": "Zn 49%, Al 46%"}, {"frequency_cm-1": 79, "symmetry": "B1g", "allowed_in": "neither Raman nor infrared", "gruneisen_parameter": null, "slope_cm-1_per_GPa": null, "kinetic_energy_and_motion": "Zn 95%"}, {"frequency_cm-1": 122, "symmetry": "E2g", "allowed_in": "Raman", "gruneisen_parameter": null, "slope_cm-1_per_GPa": null, "kinetic_energy_and_motion": "Zn 83%, Al 17%"}, {"frequency_cm-1": 145, "symmetry": "E2u", "allowed_in": "neither Raman nor infrared", "gruneisen_parameter": null, "slope_cm-1_per_GPa": null, "kinetic_energy_and_motion": "Y 100%"}, {"frequency_cm-1": 169, "symmetry": "E1u", "allowed_in": "infrared", "gruneisen_parameter": null, "slope_cm-1_per_GPa": null, "kinetic_energy_and_motion": "Zn 51%, Y 47%"}, {"frequency_cm-1": 175, "symmetry": "B1g", "allowed_in": "neither Raman nor infrared", "gruneisen_parameter": null, "slope_cm-1_per_GPa": null, "kinetic_energy_and_motion": "Al 95%"}, {"frequency_cm-1": 181, "symmetry": "B2u", "allowed_in": "neither Raman nor infrared", "gruneisen_parameter": null, "slope_cm-1_per_GPa": null, "kinetic_energy_and_motion": "Y 100%"}, {"frequency_cm-1": 181, "symmetry": "A2u", "allowed_in": "infrared", "gruneisen_parameter": null, "slope_cm-1_per_GPa": null, "kinetic_energy_and_motion": "Y 46%, Al 39%"}, {"frequency_cm-1": 300, "symmetry": "E2g", "allowed_in": "Raman", "gruneisen_parameter": null, "slope_cm-1_per_GPa": null, "kinetic_energy_and_motion": "Al 83%, Zn 17%"}, {"frequency_cm-1": 303, "symmetry": "E1u", "allowed_in": "infrared", "gruneisen_parameter": null, "slope_cm-1_per_GPa": null, "kinetic_energy_and_motion": "Al 83%"}], "bulk_modulus_GPa": 72, "percent_change_of_axes_for_1_percent_of_volume": {"a": 0.22, "c": 0.56}}, "ground_state": {"method": "r²SCAN", "program": "dft", "energy_above_hull_meV_per_atom": 9, "magnetic_order": "none"}, "notes_on_the_results": {"notes": ["If it's really a metal, free electrons largely hide the infrared lines.", "An imaginary frequency means that in r²SCAN the crystal would distort along that vibration. Moving the atoms along the vibration at 129i cm⁻¹ would lower the space group to P6_3mc.", "No shift counts as a value, since the structure is unstable as calculated.", "Its harmonic spectrum, by frozen waves, has a mode of 120i cm⁻¹ at Γ, so the crystal may distort at 0 K, and all of this is for the undistorted structure.", "The remaining notes are on the crystal's structure and ground state.", "The crystal lies 9 meV per atom above another structure of this formula, one built by analogy with a form of HoRhAl, in space group Pnma."]}, "run_times": {"this_property": ["r²SCAN relaxation in a fixed cell, 5 runs (6 atoms, 847 k-points, 1 step): 5 to 8 s each on 16 vCPUs (AMD EPYC), summing to 30 s.", "r²SCAN DFPT Γ-point phonons with their ground state, 3 runs (6 atoms, 847 k-points): 90 s to 1.7 min each on 16 vCPUs (AMD EPYC), summing to 4.7 min.", "Together these used 84 vCPU-minutes."]}}